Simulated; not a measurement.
{"formula": "PdAlSi", "space_group": "F-43m", "property": "Bader charges", "method": {"name": "r²SCAN, with Bader's analysis of the density", "program": "our DFT code", "known_error": "In our tests on over 100 crystals, our DFT code's and VASP's mean charges of an element differed by 0.01 e in the median, and by about 0.3 e at most, in perchlorates, where our DFT code's match a calculation with all the electrons."}, "notes": ["A Bader charge is not an oxidation state: in a salt it's usually smaller, and in an alloy it also counts how the atoms share the space.", "Our own script averages the atoms' charges, and gives any maximum of the density on a bond between two like atoms of a non-metal or metalloid to those atoms.", "Electrons between the atoms, as in an electride, count as an atom's unless the density has a maximum there."], "values": {"mean_charges_e": {"Pd": -2.16, "Al": 2.03, "Si": 0.13}, "mean_basin_volumes_Å3": {"Pd": 24.9, "Al": 6.5, "Si": 17.0}}, "structure": {"cell": {"a": 5.787}, "sites": [["Pd", "4a", 0, 0, 0], ["Al", "4c", 0.25, 0.25, 0.25], ["Si", "4d", 0.75, 0.75, 0.75]], "relaxed_in": "r²SCAN", "starting_structure": "a calculated one from the Alexandria database"}, "ground_state": {"method": "r²SCAN", "program": "our DFT code", "energy_above_hull_meV_per_atom": 120, "magnetic_order": "none"}, "run_times": {"this_property": ["Our DFT code, r²SCAN single point with Bader charges (3 atoms, 16×16×16 k-mesh): 15 s on 4 vCPUs (Intel Xeon)."]}}